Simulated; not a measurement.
{"formula": "Gd3Rh2Ag", "space_group": "P4/mmm", "property": "optical response and colour of a metal", "method": {"name": "r²SCAN", "program": "dft", "known_error": "In our tests on 21 metals, its reflectance near 633 nm missed the measured one by 4 percentage points in the median, but by 19 to 28 in copper, TiN and AuAl₂, and in an earlier test by 38 in VN."}, "notes": ["The spectrum is that of independent particles, without local fields or spin–orbit coupling. The free electrons' damping isn't calculated, but taken as 0.1 eV. The transitions between bands are smeared by 0.1 eV, and their lifetimes, which would smooth peaks and dips, are left out.", "A reflectance is a flat surface's at normal incidence, and the colour is that of its mirror reflection in daylight. They and ε are means over polarisations. The film is free-standing and has that mean ε, and the sunlight is AM1.5G. The sphere is far smaller than the wavelength, and a value for a range is a mean over photon energy.", "These are the figures of the magnetic order that is given, and can change much with that order. The plasma energy and colour can be far off if the moments are false. r²SCAN misplaces the f levels of Gd, so the transitions from or to them are unreliable.", "The lowest plasmon is taken as the first energy at which ε₁ rises through zero with an ε₂ under 2, or under 5 if that zero is sharp. The strongest peak of energy loss can lie far higher. Over 8 eV ε₁ often grazes zero, so the plasmon can be many eV wide, and another zero could have counted. Its energy hasn't been tested against measurement.", "The remaining notes are on the crystal's structure and ground state.", "r²SCAN can choose the wrong magnetic order in a metal."], "caution": "The crystal's structure or ground state is in some doubt; see the notes after the results.", "values": {"unscreened_plasma_energy_of_free_electrons_eV": 4.65, "least_unscreened_plasma_energy_over_polarisations_eV": 4.09, "polarisation_of_plasmon_and_onset": "across c", "lowest_plasmon_eV": 11.45, "interband_onset_eV": null, "reflectance_percent": {"450 nm": 42, "550 nm": 45, "633 nm": 51, "650 nm": 52}, "permittivity_at_633_nm": {"ε1": -3.1, "ε2": 13}, "interband_ε2": {"0.5 eV": 51, "0.75 eV": 39, "1 eV": 29, "1.25 eV": 23, "1.5 eV": 16, "2 eV": 12, "3 eV": 11, "5 eV": 8.0}, "plasmonic_quality_−ε1/ε2_at_633_nm": 0.25, "colour_CIELAB": {"L*": 73, "a*": 4, "b*": 4, "C*": 6}, "sunlight_absorbed_by_an_opaque_piece_percent": 43, "daylight_through_a_10_nm_film_percent": 37, "width_of_hyperbolic_range_eV": 0.0, "absorption_of_a_small_sphere_in_water_um2_per_um3": {"400 to 700 nm": 20, "700 to 1350 nm": 6.9}, "mean_interband_ε2_from_800_to_2500_nm": 30}, "structure": {"cell": {"a": 3.468, "c": 10.871}, "sites": [["Gd", "1a", 0, 0, 0], ["Gd", "2g", 0, 0, 0.3139], ["Rh", "2h", 0.5, 0.5, 0.1615], ["Ag", "1d", 0.5, 0.5, 0.5]], "relaxed_in": "r²SCAN", "starting_structure": "a guess, made by putting other elements into another crystal's structure, and relaxing or resizing it with learned potentials"}, "ground_state": {"method": "r²SCAN", "program": "dft", "energy_above_hull_meV_per_atom": 0, "magnetic_order": "ferromagnetic", "kind_of_order_is_decided_in_this_method": false}, "notes_on_the_results": {"notes": ["The free electrons' plasma energy is 4.65 eV (4.9 across c and 4.1 along c). The plasmon is given for light polarised across c, where the crystal conducts best. That polarisation's ε₁ first rises through zero at 2.17 eV, but with an ε₂ of 11 that is too damped to count as a plasmon. The lowest zero that is sharp, or has little loss, is the plasmon at 11.45 eV.", "For light polarised across c, the ε₂ of the transitions between bands is already over 1 at 0.3 eV, the lowest energy that is looked at, so no onset is given. A clear window, in which it stays under 1 just above the plasmon, is looked for only where the plasmon lies under 5 eV.", "At 633 nm, by axis, ε is −1.7 + 11i across c and −5.9 + 16i along c. Depending on the polarisation, it reflects 47% across c and 58% along c, a contrast of 11 points.", "The absorption of a small sphere of it in water has no strong, clear peak between 0.5 and 5 eV, but rises to 58 μm² per μm³ by 5 eV. The sphere's plasmon needs ε₁ near −3.5 and a small ε₂.", "From 5.15 eV to 5.59 eV, ε₁ is negative for one polarisation and positive for another, and that is the widest of several such stretches. But to count as hyperbolic it has to be larger in size than ε₂ in both, and no such range is 0.05 eV wide. Within that stretch it comes nearest at 5.44 eV, where ε is −1.2 + 9.1i across c and 0.85 + 7.9i along c.", "The remaining notes are on the crystal's structure and ground state.", "The magnetic order is undecided, since the lowest states are too close to rank with confidence."]}, "run_times": {"this_property": ["r²SCAN single point with independent-particle optics (6 atoms, 800 k-points, 400-point k-mesh for the optics, 151 bands, k·p interpolation between the k-points, spin-polarised): 4.4 min on 4 vCPUs (Intel Xeon)."]}}